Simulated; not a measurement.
{"formula": "NaSrTlSn", "space_group": "F-43m", "property": "spin–orbit splittings at the band edges", "method": {"name": "r²SCAN with spin–orbit coupling", "program": "dft", "known_error": "In our tests on 11 semiconductors with no atom heavier than tellurium, r²SCAN's split-off energies were typically 5% under the measured ones (in Carrier and Wei, arXiv:cond-mat/0403409), while its gaps are usually too narrow, and its spin splittings have had only one test against measurement (Sakano et al., arXiv:1205.3005)."}, "notes": ["The bands, and so the gap, were made self-consistent with spin–orbit coupling, with no atom moved.", "The remaining notes are on the crystal's structure and ground state.", "With spin–orbit coupling a gap in r²SCAN is usually too narrow, so it needn't be nearer the real one than the gap without."], "caution": "The crystal's structure or ground state is in some doubt; see the notes after the results.", "structure": {"cell": {"a": 7.855}, "sites": [["Na", "4a", 0, 0, 0], ["Sr", "4b", 0.5, 0.5, 0.5], ["Tl", "4c", 0.25, 0.25, 0.25], ["Sn", "4d", 0.75, 0.75, 0.75]], "relaxed_in": "r²SCAN", "starting_structure": "a calculated one from the Alexandria database"}, "values": {"r²SCAN_gap_without_the_coupling_eV": 0.25, "r²SCAN_gap_with_the_coupling_eV": 0.0}, "ground_state": {"method": "r²SCAN", "program": "dft", "energy_above_hull_meV_per_atom": 52, "magnetic_order": "none"}, "notes_on_the_results": {"notes": ["With the coupling any gap is under 0.05 eV in this functional, so there are no band edges to tell of.", "The remaining notes are on the crystal's structure and ground state.", "In r²SCAN, a gap as narrow as this crystal's is often half the real one, or less."]}, "run_times": {"this_property": ["r²SCAN+SOC single point with band energies (4 atoms, 5×5×5 k-mesh, with a search for the band edges over many further k-points): 10 s on 16 vCPUs (Intel Xeon)."]}}